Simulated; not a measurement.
{"material": "amorphous Si₆₂N₃₂H₆ at 2.383 g/cm³", "nominal_atomic_percent": {"H": 6.0, "N": 32.0, "Si": 62.0}, "how_its_cells_were_made": "Learned potentials (NEPs) cooled 6 melts of about 105 atoms (starting temperature 3400 to 3700 K) at 7.4 to 33 K/ps, at the stated density. Of several coolings of each, the amorphous one of lowest energy was annealed by the learned potential PET-MAD. The amorphous ones were 6 from NEP89. VASP, in r²SCAN+rVV10 without spin, then relaxed each glass's atoms at 0 K. Springs hindered gas molecules from forming while it was hot. The density is an input. So fast a quench leaves far more dangling bonds than a real film has, and the composition may really crystallise or unmix.", "cell": "Number 3 of 6. One cell's values scatter about the glass's.", "atoms_in_the_cell": {"H": 6, "N": 34, "Si": 66}, "structure": {"method": "A learned potential's quench, last relaxed in r²SCAN+rVV10 by our DFT code.", "cubic_cell_side_angstrom": 11.763, "positions_angstrom": {"H": [[10.35, 7.87, 2.47], [0.66, 2.83, 8.81], [11.23, 0.23, 11.74], [9.77, 9.67, 3.88], [6.65, 7.59, 3.62], [11.62, 6.12, 0.58]], "N": [[9.47, 10.62, 1.4], [9.86, 0.49, 8.11], [9.48, 9.47, 7.91], [11.46, 2.49, 8.72], [10.6, 6.07, 0.51], [6.23, 5.09, 3.79], [10.46, 4.7, 10.28], [9.97, 3.97, 5.73], [10.72, 5.29, 3.11], [7.31, 8.07, 6.62], [7.54, 4.79, 6.75], [11.28, 6.22, 5.65], [11.61, 9.41, 0.05], [7.56, 0.18, 4.25], [9.35, 10.76, 10.39], [0.04, 10.22, 9.19], [10.88, 7.63, 9.7], [7.89, 1.78, 6.6], [7.99, 2.95, 4.2], [7.35, 0.75, 9.29], [0.2, 8.55, 7.17], [6.96, 11.17, 11.73], [8.19, 1.3, 1.85], [7.05, 9.66, 9.19], [7.11, 10.6, 6.54], [5.89, 3.19, 8.59], [8.62, 6.29, 4.79], [9.56, 6.65, 7.52], [8.53, 3.98, 0.59], [5.28, 0.77, 5.65], [8.28, 6.3, 2.05], [8.69, 3.16, 8.72], [8.36, 6.46, 10.9], [0.53, 11.73, 6.94]], "Si": [[6.98, 6.22, 9.79], [6.23, 9.32, 5.49], [11.23, 2.67, 5.54], [3.85, 3.99, 6.02], [10.51, 10.4, 2.81], [8.15, 6.54, 6.47], [11.25, 1.28, 7.48], [4.08, 8.18, 8.05], [11.03, 0.89, 3.7], [2.66, 7.69, 9.97], [9.98, 6.49, 2.12], [10.31, 3.79, 8.85], [2.21, 3.69, 11.08], [0.63, 3.45, 1.1], [7.89, 11.34, 1.42], [1.48, 5.36, 7.34], [2.28, 10.99, 2.02], [8.46, 1.5, 8.24], [5.21, 11.65, 0.04], [4.55, 8.2, 11.51], [10.24, 4.16, 0.17], [0.82, 7.28, 6.11], [0.81, 5.07, 2.94], [0.33, 8.81, 10.26], [8.56, 1.42, 3.55], [6.48, 3.41, 3.4], [2.32, 8.14, 4.54], [5.94, 8.35, 9.52], [3.26, 5.33, 2.51], [8.25, 3.38, 5.87], [2.48, 10.49, 4.33], [10.16, 10.73, 8.88], [2.82, 2.11, 9.44], [4.38, 11.0, 5.68], [6.8, 10.56, 3.41], [1.39, 4.0, 5.1], [0.63, 9.36, 1.65], [7.0, 0.43, 5.87], [10.78, 5.32, 7.17], [4.08, 0.14, 9.61], [5.85, 1.69, 9.54], [10.05, 6.38, 10.56], [5.47, 5.92, 11.63], [7.72, 5.61, 0.55], [7.41, 2.76, 1.25], [5.49, 2.25, 0.06], [1.02, 0.22, 5.28], [1.18, 1.46, 2.32], [4.72, 2.18, 4.76], [10.14, 5.48, 4.68], [2.64, 5.33, 9.43], [1.7, 7.21, 2.43], [4.41, 7.67, 5.6], [4.46, 10.07, 1.54], [3.38, 10.41, 7.8], [4.65, 5.6, 4.42], [7.41, 6.33, 3.54], [4.12, 4.15, 0.6], [2.41, 1.99, 4.31], [10.45, 8.06, 8.02], [7.29, 4.24, 8.4], [10.43, 10.73, 11.73], [7.79, 9.44, 7.6], [0.94, 10.14, 7.69], [7.64, 11.0, 10.17], [4.21, 3.74, 8.4]]}}, "density": {"method": "It's an input.", "g_per_cm3": 2.38}, "pressure": {"method": "The static pressure at that density, in r²SCAN+rVV10 by our DFT code.", "known_error": "It was within 1.5 GPa of VASP's in 19 films. It depends on the quench, and isn't a prediction of a deposited film's stress.", "gpa": -4.2}, "thermal_conductivity": {"method": "Calculated by the harmonic theory of Allen and Feldman, in r²SCAN+rVV10 without spin, by our plane-wave PAW DFT code. That relaxed the cell's atoms again at its volume, to 0.003 eV/Å, and found its force constants by perturbation theory, at 500 eV and the k-point (¼, ¼, ¼). They were interpolated to 4×4×4 wavevectors. The long-ranged forces of the Born charges are left out in this cell, where the filled and empty levels at that k-point, which may be a defect's, lie within 0.5 eV, and the levels there are smeared by 0.05 eV. A mode's diffusivity sums its couplings to the others by the heat flux, and we gave that sum's delta function a Gaussian's standard deviation of 1.3 meV, which is four spacings of the lower half of the modes. The modes have Bose–Einstein statistics, and the structure is frozen at every temperature. Anharmonicity, the long free paths of sound waves, any electrons' heat and a film's interfaces are left out.", "known_error": "It failed its check, and can read far too low. For 17 films of silicon nitride, silicon and carbon at room temperature, it gave a median 0.7 of the measured value, and 0.4 to 1.0 for eight in ten. It told them apart no better than one constant does. Hydrogenated silicon came out at a third of the measured value, and a bulk diamond-like carbon at under a tenth. Three carbon films read 0.8 to 1.5 at room temperature, and 0.4 to 0.9 at 100 K.", "cautions": ["Some of these results are doubtful; see the notes after them."], "at_300_k_w_per_m_k": 0.784, "along_x_y_and_z_at_300_k_w_per_m_k": [0.722, 0.819, 0.81], "by_temperature_w_per_m_k": {"100 K": 0.403, "150 K": 0.568, "200 K": 0.673, "250 K": 0.739, "300 K": 0.784, "400 K": 0.837, "500 K": 0.865, "600 K": 0.881}, "notes_on_the_results": {"cautions": ["In this cell, halving or doubling the Gaussian changes the value at 100 K by 13%."]}}, "run_times": ["r²SCAN+rVV10 relaxation, perturbation theory and Allen–Feldman sums in our DFT code (106 atoms): 689 s on 16 vCPUs (AMD EPYC)."]}